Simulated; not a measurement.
{"formula": "Hf2ZrPtAu2Al3", "space_group": "Amm2", "property": "surface energy and work function", "of": {"face": "(1 0 2)", "terminations": ["2 Au, with 2 Hf at 0.22 Å beneath it as cut", "PtAl, with Zr at 0.45 Å beneath it as cut"]}, "method": {"name": "r²SCAN on a slab", "program": "dft", "known_error": "In our r²SCAN tests, work functions were 0.2 eV too low on average and up to 0.7 (37 faces of 16 crystals), and five elements' mean surface energies within 21% of measurement; compounds' are untested."}, "notes": ["The surface stress is rough: in our test on one face of a metal, it went from 0.8 to 1.9 N/m with the mesh and the thickness.", "The slab's two sides differ, so its energy and stress are their means, and any pair of numbers is in the order of the terminations.", "The slab is bare and stoichiometric. A learned potential (PET-OMat) chose its cut and starting positions, from which r²SCAN relaxed it, with its middle held. A reconstruction may have been missed, and no other thickness was tried.", "The values leave out spin–orbit coupling."], "structure": {"cell": {"a": 4.102, "b": 11.735, "c": 6.722}, "sites": [["Hf", "4d", 0, 0.2062, 0], ["Zr", "2a", 0, 0, 0.3793], ["Pt", "2a", 0, 0, 0.7984], ["Au", "4e", 0.5, 0.1686, 0.2924], ["Al", "2b", 0.5, 0, 0.0384], ["Al", "4e", 0.5, 0.1211, 0.6711]], "relaxed_in": "r²SCAN", "starting_structure": "a calculated one from the Open Quantum Materials Database", "slab": {"atoms": 36, "thickness_A": 10.4, "surface_cell": {"a": 7.91, "b": 7.91, "gamma": 84.2}}}, "values": {"mean_surface_energy_J_per_m2": 1.83, "work_function_eV": [4.21, 4.41], "mean_tensile_surface_stress_averaged_over_directions_N_per_m": 2.2, "outer_atoms_move_out_from_slab_middle_A": [{"Au": -0.1}, {"Pt": -0.21, "Al": -0.04}]}, "ground_state": {"method": "r²SCAN", "program": "dft", "energy_above_hull_meV_per_atom": 0, "magnetic_order": "none"}, "notes_on_the_results": {"notes": ["The cut breaks 9.6 Hf–Al (3.10 to 3.18 Å), 6.4 Hf–Au (2.87 to 2.88 Å), 4.8 Pt–Al (2.61 to 2.64 Å), 4.8 Zr–Al (3.08 to 3.17 Å), 3.2 Al–Al (2.85 Å), 3.2 Au–Al (2.61 Å), 3.2 Hf–Hf (3.52 Å), 3.2 Hf–Zr (3.51 Å), 3.2 Zr–Au (2.91 Å) and 1.6 Zr–Pt (2.82 Å) bonds per nm², for the two new faces together."]}, "run_times": {"this_property": ["The learned potential PET-OMat, first guess at the structure, which DFT may not use (9 atoms): 10 s on 4 vCPUs (AMD EPYC).", "The learned potential PET-OMat, screening and relaxations of candidate slabs, 3 runs (at most 112 atoms): from 56 s (1 face) to 3.7 min (12 faces) on 16 vCPUs (AMD EPYC), summing to 6.0 min.", "r²SCAN relaxation in a fixed cell, 6 runs (cell with vacuum): from 40 s to 1.7 min (both of those: 27 atoms, 54 k-points, 5 steps) on 16 vCPUs, summing to 6.9 min.", "r²SCAN single point, 10 runs: from 22 s (9 atoms, 1,225 k-points) to 2.6 min (54 atoms, 70 k-points, cell with vacuum) on 16 vCPUs, summing to 11 min.", "Together these used 6.4 vCPU-hours.", "These runs were for 6 cuts of its faces together."]}}